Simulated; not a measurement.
{"formula": "InTe", "space_group": "R-3m", "property": "point defect", "of": {"defect": "O on Te's site"}, "method": {"name": "r²SCAN+rVV10 supercell at one k-point, searched from several starting structures in PBEsol, corrected for its size, and set against HSE06's band edges", "program": "VASP 6.6.1, with our DFT code for the band edges and the permittivity, and pydefect 0.10.1 for the correction"}, "notes": ["Charges from +2 to −2 were calculated, in a supercell of 48 atoms whose images lie 12.7 Å apart. There, at one mean-value k-point, away from Γ, VASP relaxed 15 defect structures with PBEsol, and then, with r²SCAN+rVV10, the best at each charge that the defect held. A relaxation stops, often at its first step in the second functional, once it is predicted to gain under 4 meV more in the first or 8 meV in the second, and that gain is counted. One that runs out of steps may have up to 50 meV left. The size correction (after Kumagai and Oba) uses a static permittivity of 8.7 to 11.7 by axis.", "O₂ is taken as no richer than at 1000 K and 1 bar, and all else is at 0 K.", "The remaining notes are on the crystal's structure and ground state.", "Without spin–orbit coupling, a narrow gap in r²SCAN+rVV10 of a compound of Sb, Te, Hg or Tl can be too wide as well as too narrow."], "caution": "Some of these results are doubtful; see the notes after them.", "structure": {"cell": {"a": 4.317, "c": 26.71}, "sites": [["In", "6c", 0, 0, 0.052], ["Te", "6c", 0, 0, 0.2298]], "relaxed_in": "r²SCAN+rVV10", "starting_structure": "a calculated one from the Alexandria database"}, "values": {"host_band_gap_eV": 0.96, "stable_charges": [0], "transition_levels": [], "formation_energy_with_fermi_level_at_valence_band_top_eV": {"0": 1.21, "-1": 2.42, "-2": 3.3}, "formation_energy_with_fermi_level_in_mid_gap_eV": 1.21, "growth_for_these_energies": {"favours_the_defect": "most", "chemical_potentials_from_elements_at_0_K_eV": {"O": -3.16, "Te": -0.84}, "in_equilibrium_with": ["solid In₄Te₃ from the Materials Project", "solid In₂O₃ from the Materials Project"]}}, "ground_state": {"method": "r²SCAN+rVV10", "program": "our DFT code", "energy_above_hull_meV_per_atom": 0, "magnetic_order": "none"}, "notes_on_the_results": {"notes": ["Aligned by the mean electrostatic potential, HSE06's valence-band top lies 0.15 eV below r²SCAN+rVV10's, and its conduction-band bottom 0.21 eV above r²SCAN+rVV10's, whose gap is 0.59 eV with the supercell's settings. These values leave out spin–orbit coupling, which narrows the ground state's gap by 0.10 eV. Unless it is said below, a deep level stays put while those edges move, so its depth changes by that edge's shift.", "The defect is neutral at every Fermi level, with no level in the gap. No negative state was found to be stable in the gap (though the crossing (0/−2) lies only 0.09 eV inside the conduction band).", "At a charge of 0, it has 3 In at 2.18 Å, where Te had 3 In at 2.85 Å, and lies 1.0 Å off the site.", "At a charge of −2 it or the atoms near it can rearrange, but the best such structure that was found misses being stable by 0.17 eV where it comes nearest: it has 3 In at 2.07 to 2.27 Å, where Te had 3 In at 2.85 Å, and lies 1.1 Å off the site, and one In atom has moved 1.2 Å towards the defect's site.", "At a charge of −1, where it isn't stable, the last carriers may be the band's own, which only so small a cell holds near the defect. An electron that might trap itself beside it wasn't sought. Only the nearest neighbours are listed, so longer bonds may be left out."], "on_the_method": {"known_error": "This sort of defect wasn't checked systematically, but donors' levels deeper than 0.1 eV were 0.4 eV from measured ones on average, and anion vacancies' 0.6 eV; formation energies were 0.5 eV off for Schottky and Frenkel pairs, nearly all in halides, and a like calculation of neutral oxygen vacancies was 0.8 eV off."}}, "run_times": {"this_property": ["Our DFT code, r²SCAN single point, 2 runs (4 atoms): 5 s (81 k-points) and 7 s (338 k-points) on 4 vCPUs (AMD EPYC).", "Our DFT code, r²SCAN single point with band energies, 2 runs (4 atoms, 196 k-points): 7 s (bands at 9 k-points) and 9 s (bands at 88 k-points) on 4 vCPUs (AMD EPYC).", "Our DFT code, HSE06 single point with band energies (4 atoms, 100 k-points, bands at 2 k-points): 6.8 min on 16 vCPUs (AMD EPYC).", "Our DFT code, r²SCAN single point with band energies (4 atoms, 196 k-points, bands at 4 k-points): 7 s on 4 vCPUs (AMD EPYC).", "Our DFT code, r²SCAN DFPT Γ-point phonons, permittivity and Born charges with their ground state (4 atoms, 338 k-points, further k-points of its own for the field's response): 43 s on 16 vCPUs (AMD EPYC).", "pydefect, finite-size charge corrections, 14 runs: 2 to 3 s each on 4 vCPUs (AMD EPYC), summing to 30 s.", "Its runs, timed or not, include those on the perfect crystal, and any on an element, but not those behind its hull of competing phases."]}}